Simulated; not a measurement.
{"material": "amorphous SiO₂/largely crystalline HfO₂ with an oxide layer of 75% Te and 25% La", "family": "dipole layers between amorphous silica and largely crystalline hafnia", "design": {"dopant": "Te", "codopant": "La", "share": 25}, "added_cations_1e14_per_cm2": {"La": 1.81, "Te": 5.44}, "method": "Learned potentials made this structure. NEP89 quenched the two films, and PET-MAD relaxed them, and then, with every mass set to 25 u, melted the middle of the stack at 5000 K, held it at 3200 K for 4.5 ps, cooled it to 1400 K in 9 ps and then to 100 K, and relaxed it. r²SCAN at 500 eV (PAW, Γ point, dipole correction) then relaxed it for up to 12 steps, towards 0.12 eV/Å. Atoms tagged 0 stayed where the potentials put them, and those tagged 2 moved as one body. The undoped stacks' and crystalline oxides' values were calculated beforehand in the DFT code, with the same PAW files. A threshold shift is the vacuum step of a blank, which is the same stack with a layer of HfO₂, less this stack's.", "check_against_measurements": "This method missed its check: for six elements, differences between mean shifts were 0.32 V off, where 0.25 was allowed and predicting no change gives 0.44. That supports a large change's direction, and not its size. The other quantities are unchecked. No measured shift was compared for Te.", "limits": "There is no silicon channel, gate metal or fixed charge, and the layer was put at the interface by hand. The potentials have no explicit long-range electrostatics. PET-MAD's energies favour large dipoles more than r²SCAN's do, so it probably exaggerates differences between layers. The slab's free faces can set its gap. The melt's height is fixed by an assumed volume for each oxide, which the added thickness mostly repeats.", "note": "This is one small glass. Its step scatters from glass to glass by 0.6 to 1.2 V, depending on the layer, so only the mean of many is a prediction. A state's shares are as the DFT code divides it among the atoms, and another division would give other shares.", "zero_of_the_shifts": "The blank only adds HfO₂ to HfO₂, which should shift nothing, yet its vacuum step lies 0.26 ± 0.05 V from that of the stack with no layer, for an unknown cause. So the zero of these shifts is unsure by about that much, and those from the blank were mostly more negative than the measured ones.", "threshold_shift_of_all_cells_V": {"mean": -0.716, "standard_error": 0.081, "cells": 128, "mean_from_the_stack_with_no_layer": -0.451}, "r2SCAN": {"vacuum_step_hafnia_less_silica_eV": -0.53, "slab_gap_eV": 3.588, "highest_filled_state_shares": {"O": 0.91, "Si": 0.0, "Hf": 0.04, "Te": 0.04, "La": 0.0}, "lowest_empty_state_shares": {"O": 0.46, "Si": 0.0, "Hf": 0.08, "Te": 0.45, "La": 0.01}, "threshold_shift_V": -0.641, "largest_force_left_eV_per_angstrom": 0.312, "dopants": {"La": {"effective_coordination_number": 3.86, "oxygen_bond_angstrom": 2.301, "share_of_its_oxygens_on_Si": 0.22, "share_of_its_oxygens_on_Hf": 0.67}, "Te": {"effective_coordination_number": 3.27, "oxygen_bond_angstrom": 1.918, "share_of_its_oxygens_on_Si": 0.21, "share_of_its_oxygens_on_Hf": 0.63}}, "Si_O_Si_bridges": 44, "oxygens_on_one_Si": 8, "O_O_bonds": 0}, "structure_from_the_learned_potentials": {"cell_angstrom": [10.5, 10.5, 30.0], "elements": "O O O O O Si Si O O O O O O O Si O O Si O O O Si Si Si Si O O Si O O O Si O Si O O O O O O O Si O O O Si O Si O O Si Si O O Si O Si O O Si Si O O O Si O Si O O Si O Si Hf Hf Hf Hf Hf O O O O Hf O O Hf O Hf Hf Hf O O O O Hf O Hf O O O O O O O O O O O O O O O Hf Hf O Hf O Hf O O O Hf O Hf O O O O Hf O Hf O Hf Hf Hf O O O O O O O O O Hf Te Te O O Te O O O O La O O O Te O Te O O Te O O La O", "tags": "11101111001111100001111010001011000001101101100001000001001011000110000121212121212221212211122211122221221121121221221211112211111121221221221111111111111111111111111", "positions_angstrom": [[7.348, 7.298, 14.445], [2.215, 7.756, 10.537], [2.194, 5.029, 10.152], [6.349, 4.383, 5.807], [6.785, 8.749, 9.54], [7.765, 7.186, 12.917], [2.904, 6.322, 10.925], [7.286, 0.135, 10.883], [3.03, 7.819, 6.159], [0.044, 4.913, 8.537], [10.4, 0.446, 9.777], [6.482, 2.063, 12.339], [0.051, 2.498, 14.986], [5.67, 4.388, 11.173], [5.264, 3.224, 15.346], [4.617, 9.996, 6.327], [5.6, 1.878, 5.813], [1.66, 4.864, 8.594], [2.139, 3.711, 7.561], [4.409, 6.514, 10.391], [7.899, 8.66, 12.223], [6.28, 3.706, 12.52], [2.48, 8.963, 9.48], [7.954, 4.515, 6.071], [5.877, 5.933, 10.648], [3.749, 8.804, 8.508], [10.024, 2.492, 7.493], [2.183, 3.877, 5.94], [6.83, 2.498, 9.872], [4.959, 3.397, 7.886], [6.347, 4.058, 16.202], [7.526, 1.688, 11.125], [3.728, 3.622, 5.51], [8.817, 10.15, 6.207], [9.662, 0.844, 5.475], [1.021, 2.878, 5.345], [1.15, 9.013, 8.506], [4.831, 6.308, 15.091], [6.621, 6.259, 9.248], [2.187, 6.271, 7.998], [9.084, 1.692, 11.703], [2.873, 1.352, 10.9], [5.723, 0.973, 8.286], [9.306, 8.712, 10.058], [6.624, 6.563, 11.939], [6.803, 7.678, 8.358], [1.872, 5.429, 5.532], [10.202, 9.527, 8.99], [5.679, 7.827, 7.189], [3.438, 1.221, 12.386], [5.149, 3.364, 6.258], [10.038, 2.383, 5.865], [9.385, 9.998, 7.708], [8.171, 4.303, 7.686], [5.798, 0.552, 6.704], [4.027, 2.129, 10.001], [9.48, 3.697, 8.434], [8.848, 3.365, 5.325], [1.576, 4.708, 14.62], [4.233, 8.568, 6.994], [7.866, 9.15, 10.681], [9.574, 3.069, 9.895], [7.244, 10.468, 6.324], [8.555, 5.945, 5.554], [9.135, 7.288, 6.274], [1.381, 2.117, 10.977], [5.36, 2.324, 9.075], [8.223, 7.359, 7.633], [0.26, 7.228, 6.451], [1.817, 6.752, 6.487], [8.934, 8.699, 5.472], [10.324, 1.801, 10.603], [0.926, 1.35, 24.239], [4.847, 4.892, 20.513], [3.52, 3.1, 23.154], [10.469, 8.424, 20.596], [8.768, 6.6, 23.131], [3.665, 3.262, 20.982], [2.404, 4.848, 22.858], [9.01, 6.768, 21.046], [7.649, 4.851, 22.846], [6.747, 6.008, 15.959], [4.891, 3.104, 24.628], [7.333, 10.094, 24.664], [6.185, 1.348, 24.25], [9.054, 10.139, 20.958], [3.521, 6.602, 23.151], [7.682, 6.874, 19.131], [8.766, 10.1, 23.13], [2.077, 3.097, 24.675], [1.206, 8.553, 18.871], [9.18, 8.327, 18.957], [2.648, 10.364, 10.27], [6.186, 4.85, 24.248], [10.135, 3.099, 24.606], [0.93, 4.847, 24.241], [3.945, 8.113, 18.911], [2.237, 1.523, 19.416], [8.113, 1.566, 16.443], [4.93, 1.356, 22.669], [4.931, 8.35, 22.667], [7.334, 6.6, 24.662], [2.076, 6.6, 24.668], [6.727, 8.828, 19.794], [7.65, 8.349, 22.843], [10.178, 1.353, 22.649], [9.226, 6.401, 12.766], [8.912, 2.974, 20.931], [10.178, 8.354, 22.651], [5.417, 1.615, 15.119], [2.154, 7.359, 16.89], [6.187, 8.347, 24.246], [10.224, 1.458, 16.671], [7.334, 3.101, 24.664], [0.929, 8.351, 24.238], [8.678, 6.196, 17.137], [3.519, 10.103, 23.15], [4.89, 10.103, 24.622], [0.699, 5.141, 18.566], [2.075, 10.1, 24.672], [2.506, 6.849, 19.037], [1.048, 6.638, 20.56], [8.083, 10.12, 19.146], [9.601, 10.24, 15.5], [10.136, 6.601, 24.605], [4.89, 6.601, 24.627], [0.86, 3.365, 20.478], [4.982, 8.213, 20.552], [9.349, 3.348, 17.56], [2.119, 3.423, 18.956], [6.117, 3.619, 19.679], [10.173, 5.07, 20.538], [8.767, 3.101, 23.131], [0.363, 1.225, 20.569], [2.402, 1.352, 22.856], [10.178, 4.848, 22.653], [4.041, 8.622, 13.753], [2.405, 8.354, 22.858], [4.928, 4.854, 22.668], [4.034, 9.945, 21.06], [10.134, 10.106, 24.604], [7.649, 1.349, 22.853], [2.974, 6.113, 12.531], [7.949, 2.992, 19.215], [2.06, 2.978, 15.086], [0.713, 8.636, 17.039], [6.322, 6.74, 17.666], [3.793, 3.566, 15.948], [9.55, 4.583, 13.374], [1.121, 10.021, 20.997], [7.488, 9.51, 17.204], [3.655, 6.608, 21.003], [8.506, 5.001, 19.371], [4.653, 1.335, 20.165], [7.841, 4.151, 12.59], [5.369, 3.886, 13.802], [1.488, 2.85, 17.026], [7.734, 10.429, 15.619], [3.457, 4.979, 18.925], [3.275, 6.978, 14.329], [8.751, 4.83, 15.024], [6.914, 1.215, 19.276], [10.102, 4.958, 16.85], [6.199, 6.416, 20.463], [9.732, 1.068, 18.799], [5.024, 0.158, 13.438], [1.248, 10.44, 16.832]]}, "structure_after_r2SCAN": {"cell_angstrom": [10.5, 10.5, 30.0], "elements": "O O O O O Si Si O O O O O O O Si O O Si O O O Si Si Si Si O O Si O O O Si O Si O O O O O O O Si O O O Si O Si O O Si Si O O Si O Si O O Si Si O O O Si O Si O O Si O Si Hf Hf Hf Hf Hf O O O O Hf O O Hf O Hf Hf Hf O O O O Hf O Hf O O O O O O O O O O O O O O O Hf Hf O Hf O Hf O O O Hf O Hf O O O O Hf O Hf O Hf Hf Hf O O O O O O O O O Hf Te Te O O Te O O O O La O O O Te O Te O O Te O O La O", "tags": "11101111001111100001111010001011000001101101100001000001001011000110000121212121212221212211122211122221221121121221221211112211111121221221221111111111111111111111111", "positions_angstrom": [[7.218, 7.574, 14.341], [2.176, 7.798, 10.528], [2.174, 5.04, 10.146], [6.349, 4.383, 5.807], [6.759, 8.783, 9.495], [7.684, 7.327, 12.843], [2.844, 6.358, 10.896], [7.499, 0.251, 10.595], [3.03, 7.819, 6.159], [0.044, 4.913, 8.537], [10.333, 0.416, 9.846], [6.347, 2.008, 12.33], [-0.361, 2.831, 14.812], [5.514, 4.434, 11.192], [4.838, 3.563, 15.376], [4.617, 9.996, 6.327], [5.6, 1.878, 5.813], [1.66, 4.864, 8.594], [2.139, 3.711, 7.561], [4.348, 6.564, 10.378], [7.87, 8.775, 12.122], [6.104, 3.662, 12.505], [2.475, 8.992, 9.474], [7.954, 4.515, 6.071], [5.807, 5.962, 10.649], [3.749, 8.804, 8.508], [10.024, 2.492, 7.493], [2.183, 3.877, 5.94], [6.743, 2.573, 9.913], [4.959, 3.397, 7.886], [5.88, 4.404, 16.282], [7.471, 1.732, 11.145], [3.728, 3.622, 5.51], [8.817, 10.15, 6.207], [9.662, 0.844, 5.475], [1.021, 2.878, 5.345], [1.15, 9.013, 8.506], [4.742, 6.534, 14.63], [6.575, 6.269, 9.248], [2.187, 6.271, 7.998], [9.032, 1.79, 11.774], [2.785, 1.415, 10.83], [5.723, 0.973, 8.286], [9.296, 8.64, 9.98], [6.542, 6.654, 11.902], [6.803, 7.678, 8.358], [1.872, 5.429, 5.532], [10.202, 9.527, 8.99], [5.679, 7.827, 7.189], [3.246, 1.375, 12.358], [5.149, 3.364, 6.258], [10.038, 2.383, 5.865], [9.385, 9.998, 7.708], [8.171, 4.303, 7.686], [5.798, 0.552, 6.704], [3.965, 2.143, 9.952], [9.48, 3.697, 8.434], [8.848, 3.365, 5.325], [1.048, 4.941, 14.35], [4.233, 8.568, 6.994], [7.886, 9.21, 10.58], [9.472, 3.046, 9.874], [7.244, 10.468, 6.324], [8.555, 5.945, 5.554], [9.135, 7.288, 6.274], [1.301, 2.173, 10.869], [5.333, 2.326, 9.077], [8.223, 7.359, 7.633], [0.26, 7.228, 6.451], [1.817, 6.752, 6.487], [8.934, 8.699, 5.472], [10.231, 1.807, 10.62], [0.093, 1.859, 23.993], [4.11, 5.415, 20.281], [2.688, 3.609, 22.908], [9.689, 8.927, 20.37], [7.936, 7.109, 22.884], [2.833, 3.773, 20.664], [1.571, 5.358, 22.612], [8.209, 7.264, 20.797], [6.816, 5.36, 22.6], [6.471, 6.318, 15.767], [4.058, 3.613, 24.381], [6.5, 10.603, 24.418], [5.352, 1.857, 24.004], [8.239, 10.652, 20.716], [2.688, 7.111, 22.905], [6.95, 7.401, 18.946], [7.934, 10.609, 22.884], [1.245, 3.606, 24.429], [0.461, 9.017, 18.669], [8.409, 8.848, 18.711], [2.62, 10.402, 10.252], [5.353, 5.359, 24.001], [9.303, 3.608, 24.36], [0.097, 5.356, 23.995], [3.196, 8.548, 18.635], [1.396, 1.978, 19.256], [7.642, 2.146, 16.154], [4.098, 1.865, 22.422], [4.098, 8.859, 22.421], [6.502, 7.109, 24.416], [1.243, 7.109, 24.421], [5.922, 9.374, 19.522], [6.817, 8.858, 22.597], [9.345, 1.862, 22.403], [9.09, 6.471, 12.755], [8.1, 3.458, 20.615], [9.346, 8.863, 22.405], [4.793, 1.94, 15.48], [1.341, 7.707, 16.694], [5.354, 8.856, 24.0], [9.732, 1.883, 16.57], [6.501, 3.61, 24.418], [0.097, 8.86, 23.992], [8.312, 6.634, 16.915], [2.686, 10.612, 22.904], [4.057, 10.612, 24.376], [0.09, 5.591, 18.464], [1.242, 10.61, 24.425], [1.734, 7.294, 18.864], [0.243, 7.137, 20.394], [7.318, 10.628, 18.881], [9.05, 10.708, 15.38], [9.304, 7.11, 24.359], [4.057, 7.11, 24.381], [0.074, 3.844, 20.411], [4.184, 8.736, 20.292], [8.923, 3.801, 17.45], [1.443, 3.908, 19.007], [5.368, 4.11, 19.513], [9.388, 5.554, 20.309], [7.934, 3.61, 22.885], [-0.441, 1.7, 20.367], [1.57, 1.861, 22.61], [9.345, 5.357, 22.407], [3.33, 8.736, 13.781], [1.572, 8.863, 22.611], [4.096, 5.364, 22.422], [3.244, 10.467, 20.786], [9.301, 10.615, 24.358], [6.816, 1.858, 22.606], [2.838, 6.155, 12.505], [7.174, 3.535, 18.884], [1.651, 3.298, 15.005], [0.024, 9.085, 16.828], [5.836, 7.219, 17.32], [3.328, 4.155, 15.638], [9.358, 4.615, 13.349], [0.316, 10.507, 20.824], [6.743, 10.131, 16.9], [2.862, 7.12, 20.763], [7.737, 5.511, 19.098], [3.967, 1.817, 19.92], [7.634, 4.154, 12.594], [5.184, 3.86, 13.781], [1.059, 3.271, 16.89], [7.211, 11.024, 15.361], [2.781, 5.491, 18.692], [2.976, 6.952, 14.273], [8.411, 4.994, 14.936], [6.173, 1.75, 18.926], [9.678, 5.378, 16.659], [5.414, 6.953, 20.198], [9.048, 1.418, 18.535], [4.197, 0.314, 13.947], [0.728, 10.842, 16.635]]}, "run_times": ["melt and quench of 2 cells with the learned potential PET-MAD, 64 runs (167 atoms): 2,096 to 5,328 s each on 4 vCPUs (AMD EPYC, Intel Xeon).", "r²SCAN relaxation, 128 runs (167 atoms): 142 to 1,165 s each on 16 vCPUs (AMD EPYC, Intel Xeon).", "HSE06 single point, 4 runs (167 atoms): 651 to 1,505 s each on 16 vCPUs (AMD EPYC, Intel Xeon)."]}